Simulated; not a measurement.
{"formula": "BaMgF4", "space_group": "Cmcm", "property": "elastic stiffness", "method": {"name": "r²SCAN, from the stresses under strains of about 1% with the atoms relaxed, at 0 K", "program": "dft", "known_error": "In our tests of r²SCAN on semiconductors and insulators without moments, the bulk modulus was typically 6% from the measured one (167 crystals), and the shear modulus 4%, mostly too high (57)."}, "notes": ["The constants are the independent ones, in Voigt's notation, with x along a and y in the plane of a and b.", "The first three moduli are a polycrystal's, as Hill's means of Reuss's and Voigt's bounds, and they give the sound speeds and the Debye temperature. The hydrostatic bulk modulus is a single crystal's, in the limit of zero pressure. The minimum conductivity is Cahill's estimate of what vibrations alone would carry in the same solid fully disordered, at high temperature, and isn't the crystal's.", "An elastically stable crystal can still have unstable vibrations.", "The remaining notes are on the crystal's structure and ground state.", "A real form can lie above another if it is made at high pressure or temperature. DFT can also misrank two forms, as r²SCAN puts rutile above anatase, and hcp Co above bcc.", "The gap of a halide in r²SCAN is typically 25 to 35% too narrow, by our tests."], "caution": "The crystal's structure or ground state is in some doubt; see the notes after the results.", "values": {"bulk_modulus_GPa": 60.0, "shear_modulus_GPa": 34.4, "young_modulus_GPa": 86.7, "poisson_ratio": 0.26, "elastically_stable": true, "elastic_constants_GPa": {"C11": 132, "C12": 23.2, "C13": 60.1, "C22": 82.7, "C23": 27.5, "C33": 131, "C44": 19.6, "C55": 57.5, "C66": 29.2}, "density_g_per_cm3": 4.63, "hydrostatic_bulk_modulus_GPa": 57.0, "bulk_modulus_bounds_GPa": [57.0, 63.1], "shear_modulus_bounds_GPa": [31.9, 37.0], "universal_anisotropy_index": 0.9, "bulk_over_shear_modulus": 1.74, "young_moduli_along_x_y_z_GPa": [103, 75.9, 100], "linear_compressibilities_along_x_y_z_per_TPa": [4.19, 9.7, 3.67], "longitudinal_sound_speed_km_per_s": 4.78, "transverse_sound_speed_km_per_s": 2.73, "mean_sound_speed_km_per_s": 3.03, "debye_temperature_K": 372, "minimum_lattice_thermal_conductivity_W_per_m_K": 0.97}, "measured": ["Measured on MgBaF4 (orthorhombic, Cmc21): Debye temperature 367.4 K (293 K, from elastic constants, Hill average of measured single-crystal constants, ultrasonic pulse).", "Measured on MgBaF4 (orthorhombic, Cmc21): Poisson's ratio 0.269 (293 K, Hill average of measured single-crystal constants, ultrasonic pulse).", "Measured on MgBaF4 (orthorhombic, Cmc21): Poisson's ratio 0.269 (293 K, Hill average of single-crystal constants, ultrasonic pulse).", "Measured on MgBaF4 (orthorhombic, Cmc21): bulk modulus 60.65 GPa (293 K, adiabatic, Hill average of measured single-crystal constants, ultrasonic pulse).", "Measured on MgBaF4 (orthorhombic, Cmc21): bulk modulus 60.65 GPa (293 K, adiabatic, Hill average of single-crystal constants, ultrasonic pulse).", "Measured on MgBaF4 (orthorhombic, Cmc21): density 4.539 g/cm³ (293 K, X-ray density).", "Measured on BaMgF4 (Cmc21): density 4.5 g/cm³.", "Measured on MgBaF4 (orthorhombic, Cmc21): longitudinal speed of sound 4.807 km/s (293 K, Hill average of single-crystal constants, ultrasonic pulse).", "Measured on MgBaF4 (orthorhombic, Cmc21): shear modulus 33.18 GPa (293 K, Hill average of single-crystal constants, ultrasonic pulse).", "Measured on MgBaF4 (orthorhombic, Cmc21): shear modulus 33.18 GPa (293 K, Hill average of measured single-crystal constants, ultrasonic pulse).", "Measured on MgBaF4 (orthorhombic, Cmc21): transverse speed of sound 2.704 km/s (293 K, Hill average of measured single-crystal constants, ultrasonic pulse).", "Measured on MgBaF4 (orthorhombic, Cmc21): transverse speed of sound 2.704 km/s (293 K, Hill average of single-crystal constants, ultrasonic pulse)."], "structure": {"cell": {"a": 4.154, "b": 14.268, "c": 5.75}, "sites": [["Ba", "4c", 0, 0.3562, 0.25], ["Mg", "4c", 0, 0.0914, 0.25], ["F", "4a", 0, 0, 0], ["F", "4c", 0, 0.5845, 0.25], ["F", "8f", 0, 0.1869, 0.0114]], "relaxed_in": "r²SCAN", "starting_structure": "a calculated one from the Materials Project"}, "ground_state": {"method": "r²SCAN", "program": "dft", "energy_above_hull_meV_per_atom": 12, "magnetic_order": "none"}, "notes_on_the_results": {"notes": ["The remaining notes are on the crystal's structure and ground state.", "Another structure of this formula, a measured one (COD 2104451) in space group Cmc2_1, lies 8 meV per atom below the crystal."]}, "run_times": {"this_property": ["r²SCAN relaxation in a fixed cell for the elastic constants, 7 runs (12 atoms, 135 k-points): from 4 s (1 step) to 19 s (6 steps) on 16 vCPUs, summing to 1.8 min."]}}